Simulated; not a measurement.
{"property": "formation energy and charge levels of a defect in a 2D semiconductor or insulator", "host": "monolayer SnS₂ (1T)", "formula": "SnS2", "defect": "Ru on a site of S", "symbol": "Ru_S", "series": ["Atoms on a site of S, in monolayer SnS₂, with what is put in changing", "Monolayers with Ru on the site of an anion, with the host changing"], "method": "Plane-wave PAW DFT in our DFT code, on a free-standing monolayer that repeats only in its plane, with no symmetry and no vibrations. r²SCAN+rVV10 made 86 rough relaxations in a cell of 36 sites at one k-point, from different sites, remade bonds, random moves and net spins, and from the lowest neutral shapes among 120 relaxations in a learned potential. The search had no starts from the learned potential PET-MAD. In 3,051 other cases its starts gave a neutral form over 0.1 eV (4% of a typical gap) below the other first starts' in 1.0%, and such a form of another defect in 2.4%. That test covered only neutral states. r²SCAN+rVV10 relaxed the lowest few at each charge in the main cell of 108 sites at Γ, and HSE06, which has no dispersion here, relaxed the lowest few of those, and each charge's shape at the next. r²SCAN+rVV10 also tried HSE06's lowest. rev-vdW-DF2 relaxed only r²SCAN+rVV10's lowest, or failing that HSE06's. Each of these three functionals has its own lattice, which is held. Forces were brought under 0.025 eV/Å. The charges from −2 to +2 were tried. The screened hybrid is a single point on HSE06's structure. It is r²SCAN with a share of exact exchange that follows the sheet's calculated screening, from 13% at short range to 100% at long range. Spin–orbit coupling is only in the values that name it, which are single points with any moment along the normal. Each listed charge's lowest state in the main cell was tested by our DFT code's search for lower electronic states. A charged cell is corrected to a lone defect by our own form of the dielectric-slab correction (after Komsa and others, Phys. Rev. X 4, 031044), with r²SCAN+rVV10's static polarisabilities and the far atoms' potentials. VASP 6.6.1 repeated r²SCAN+rVV10's structures as single points.", "lab_check_and_known_error": "This kind missed its lab check for levels, sites and ionisation energies, and passed it for the type of doping. The levels were measured by tunnelling in Mo and W dichalcogenides on substrates, while these sheets are free, and are themselves uncertain by 0.1 to 0.35 eV. With spin–orbit shifts added, HSE06's one-electron levels missed 21 measured depths by 0.30 eV on average (14% of the gap, against a mark of 10%), mostly by being shallower, and ordered 87% of clearly different pairs rightly. Its charge transition levels missed 12 by 0.29 eV (15%), the screened hybrid's by 0.27 (14%), and both ordered only 55% rightly. HSE06 had the measured type of doping in 24 of 26 cases, and the site, shape or spin in 10 of 14, some of them measured on thicker crystals, and two hosts' ionisation energies missed by 3% on average. Before doubtful measurements were set aside those were 25 of 29, 10 of 15 and, for three hosts, 6%. No formation energy was checked against a measurement. In r²SCAN+rVV10, and mostly in Mo and W dichalcogenides, a cell about twice as large moved formation energies and levels by 0.02 eV on average (under 1% of the mean energy or gap), though a shallow carrier's can move by 0.2. In that functional VASP repeated 49 formation energies to 0.02 eV on average (0.7% of their mean size), and 99 levels to under 0.01 eV (0.3% of the gap). In 59 cases from across this kind, a search with three times the starts found an HSE06 state that was over 0.1 eV lower (4% of a typical gap) at 10 of 195 charges, by up to 0.85 eV, though at none in a Mo or W dichalcogenide.", "definitions": "A defect counts as named while its guests stay near their sites and no other atom leaves its own by most of a bond. Other defects of the same atoms, such as swaps, weren't searched in full. Charge transition levels are thermodynamic, between the lowest shapes and spins found at each charge, and include the weakly screened energy of charging a sheet in vacuum. Of the band gaps, only the screened hybrid's and G₀W₀'s have that energy too, so a level just beyond another method's edge (a negative depth) can be inside a free sheet's gap. The screened hybrid's depths can be a few tenths of an eV too large, as its gap is mostly wider than G₀W₀'s and lacks spin–orbit coupling. A substrate or a dielectric would narrow the gap, and make donors and acceptors shallower. A carrier spreads over the cell if its mean weight on the outer half of the atoms is over 60% of that on all. A charge that is only such a carrier isn't counted, and a method that doesn't hold a charge has no value for its levels. A defect that is positive at mid-gap acts as a donor, and one that is negative as an acceptor, while a neutral one may still be a deep trap. There two charges are given where a level lies within 0.1 eV, and a neutral defect's spread carrier counts as given up. The screening length is 2π times the in-plane polarisability. One-electron levels are Kohn–Sham eigenvalues above that method's valence band, aligned by the far atoms with no charge correction. They're among the ten bands on either side of the last filled one, less those that spread over the cell. Without spin or spin–orbit coupling each holds two electrons. HSE06's solid reservoirs have r²SCAN+rVV10's cells, which are scaled to its own minimum unless they hold layers, chains or molecules. In a limit that is rich in one of the host's elements, the monolayer sets the other's, and no further compound is considered. A method in which the monolayer is unstable against its elements has no such limits. Heights count from the bent sheet, and nearest atoms are in Å from the defect's middle, with z along the normal. Moments are Hirshfeld's. A small v is a vacancy.", "notes": ["HSE06 suits metals poorly, so its formation energies that rest on metallic Ru are less sure, though the levels don't rest on that. In HSE06, r²SCAN+rVV10 and rev-vdW-DF2 that metal has a cohesion of about 5.3, 6.7 and 7.2 eV an atom.", "In HSE06 and r²SCAN+rVV10 neutral Ru_S is metastable, since the same atoms are lower as another defect, which is described at the end. No barrier between them was calculated, and no other neutral value is of that form.", "Ru_S(-1) is counted, in r²SCAN+rVV10 and the runs that start from it, with another shape. There: One Sn lies 1.22 Å along the normal and 0.18 Å sideways from a site of Sn, with 3 S at 2.42 (×2) and 2.47 Å and 1 Ru at 2.51 Å. From it, that site's other neighbours are 2 S at 3.15 and 3.28 Å. One Ru lies 0.29 Å inwards and 1.25 Å sideways from a site of S, with 2 S at 2.32 and 2.38 Å and 3 Sn at 2.51, 2.80 and 2.84 Å. Those two sites are 2.57 Å apart. Of the host's atoms, these have drawn apart: S–Sn from 2.57 to 3.05 Å. The sheet bends by 0.3 Å across the cell.", "Ru_S(-2) is counted, in r²SCAN+rVV10 and the runs that start from it, with another shape. There: One Sn lies 1.27 Å along the normal and 0.20 Å sideways from a site of Sn, with 3 S at 2.43 (×2) and 2.50 Å and 1 Ru at 2.46 Å. From it, that site's other neighbours are 2 S at 3.30 Å. One Ru lies 0.38 Å inwards and 1.31 Å sideways from a site of S, with 2 S at 2.32 Å and 3 Sn at 2.46 and 2.79 (×2) Å. Those two sites are 2.57 Å apart. Of the host's atoms, these have drawn apart: S–Sn from 2.57 to 3.09 Å (×2). The sheet bends by 0.3 Å across the cell.", "Ru_S(-2) fits the model of its charge poorly, so its correction is less sure.", "At the charge +2 the atoms ended in HSE06 as another defect than when neutral, or didn't settle, so the levels and the stable charges leave it out.", "At the charge +1 the atoms ended in HSE06 as another defect than when neutral, or didn't settle, so the levels and the stable charges leave it out.", "In HSE06 the charge -1 is stable over less than 0.15 eV, which is within the method's error."], "host_values": {"lattice_constants_Å": {"HSE06": [3.66], "r²SCAN+rVV10": [3.655], "rev-vdW-DF2": [3.683]}, "bonds_in_HSE06_Å": {"Sn–S": [2.56]}, "band_gap_eV": {"HSE06": 2.52, "screened hybrid": 3.58, "r²SCAN+rVV10": 1.95, "rev-vdW-DF2": 1.48, "r²SCAN+rVV10 with spin–orbit coupling": 1.96, "G₀W₀ from r²SCAN, on HSE06's structure": 3.38}, "valence_band_from_the_vacuum_eV": {"HSE06": -7.44, "screened hybrid": -8.03, "r²SCAN+rVV10": -7.11, "rev-vdW-DF2": -6.95, "r²SCAN+rVV10 with spin–orbit coupling": -7.11}, "static_screening_length_in_r²SCAN+rVV10_Å": 46.2, "carriers_trapped_by_the_perfect_sheet": {"about": "In the same cells and methods, the sheet with no defect was searched for a pair of holes or of electrons that traps itself, from joined atoms and broken bonds, and in HSE06 for a single carrier, from a few distortions. A positive depth means that they are lower trapped than in the band, and a negative one that the state is metastable. No barrier to trapping was calculated, and none of this was checked against a measurement.", "states": [{"carriers": "two holes", "structure_in_HSE06": "Of the host's atoms, these have drawn together: S–S from 3.66 to 2.11 Å. Of the host's atoms, these have drawn apart: S–Sn from 2.56 to 3.73 Å and S–Sn from 2.56 to 3.74 Å. The sheet bends by 0.2 Å across the cell.", "transition": "(+2/0)", "above_the_valence_band_eV": {"HSE06": 0.08, "screened hybrid": 0.51, "r²SCAN+rVV10": -0.37}}]}, "formation_energy_eV_per_formula_unit": {"HSE06": -1.36, "r²SCAN+rVV10": -1.38, "rev-vdW-DF2": -1.11}}, "formation_energy_when_neutral_eV": {"caution": "Some of these results are doubtful; see the notes after them.", "from hcp Ru and α-S": {"HSE06": 2.63, "r²SCAN+rVV10": 3.37, "rev-vdW-DF2": 2.65, "r²SCAN+rVV10 in VASP": 3.34}, "on the two limits": "They are lower bounds, since a guest's own compounds with the host's elements may form first, which can raise them by several eV.", "Sn-rich, with Ru from hcp Ru": {"HSE06": 1.95, "r²SCAN+rVV10": 2.68, "rev-vdW-DF2": 2.1}, "S-rich, with Ru from hcp Ru": {"HSE06": 2.63, "r²SCAN+rVV10": 3.37, "rev-vdW-DF2": 2.65}, "notes_on_the_results": {"caution": ["At the charge 0 the same atoms were 1.0 eV lower as another defect, in HSE06, which isn't counted."]}}, "charge_with_the_Fermi_level_at_mid_gap": {"r²SCAN+rVV10": "0", "rev-vdW-DF2": "0"}, "charges_stable_within_the_gap": {"HSE06": [0, -1], "screened hybrid": [0, -1, -2]}, "charge_transition_levels": [{"transition": "(0/-1)", "caution": "Some of these results are doubtful; see the notes after them.", "from_the_vacuum_eV": {"HSE06": -5.04, "screened hybrid": -5.15, "r²SCAN+rVV10": -5.12, "rev-vdW-DF2": -4.96, "r²SCAN+rVV10 with spin–orbit coupling": -5.11, "r²SCAN+rVV10 in VASP": -5.12}, "above_the_valence_band_eV": {"HSE06": 2.4, "screened hybrid": 2.87, "r²SCAN+rVV10": 1.99, "rev-vdW-DF2": 1.99, "r²SCAN+rVV10 with spin–orbit coupling": 2.0}, "below_the_conduction_band_eV": {"HSE06": 0.13, "screened hybrid": 0.71, "r²SCAN+rVV10": -0.04, "rev-vdW-DF2": -0.5, "r²SCAN+rVV10 with spin–orbit coupling": -0.04}, "notes_on_the_results": {"caution": ["At the charge -1, r²SCAN+rVV10 has another shape or spin than HSE06, and rev-vdW-DF2 starts from that. At the charge 0 the same atoms were 1.0 eV lower as another defect, in HSE06, which isn't counted."]}}, {"transition": "(-1/-2)", "from_the_vacuum_eV": {"HSE06": -4.73, "screened hybrid": -4.74, "r²SCAN+rVV10": -4.67, "rev-vdW-DF2": -4.95, "r²SCAN+rVV10 with spin–orbit coupling": -4.67, "r²SCAN+rVV10 in VASP": -4.68}, "above_the_valence_band_eV": {"HSE06": 2.71, "screened hybrid": 3.28, "r²SCAN+rVV10": 2.45, "rev-vdW-DF2": 1.99, "r²SCAN+rVV10 with spin–orbit coupling": 2.45}, "below_the_conduction_band_eV": {"HSE06": -0.18, "screened hybrid": 0.3, "r²SCAN+rVV10": -0.49, "rev-vdW-DF2": -0.51, "r²SCAN+rVV10 with spin–orbit coupling": -0.49}, "notes_on_the_results": {"caution": ["At the charge -1, r²SCAN+rVV10 has another shape or spin than HSE06, and rev-vdW-DF2 starts from that. At the charge -2, r²SCAN+rVV10 has another shape or spin than HSE06, and rev-vdW-DF2 starts from that."]}}], "agreement_of_the_methods": "HSE06, r²SCAN+rVV10 and rev-vdW-DF2 agree on the sign of the formation energy from the elements, and span 0.74 eV, or 22% of the largest. r²SCAN+rVV10 and rev-vdW-DF2 agree on its charge at mid-gap. From the vacuum, the 4 functionals' (0/-1) levels span 0.19 eV, or 8% of HSE06's gap. From the vacuum, the 4 functionals' (-1/-2) levels span 0.28 eV, or 11% of HSE06's gap.", "states": [{"charge": 0, "method": "HSE06", "net_spin_μB": 0, "structure": "One S lies 1.26 Å from the sheet's middle plane, in a hollow, with 1 Ru at 2.32 Å and 2 Sn at 2.46 and 2.56 Å. One Ru lies 1.43 Å from the sheet's middle plane, in a hollow, with 3 S at 2.30, 2.32 and 2.40 Å and 2 Sn at 2.48 and 2.76 Å. A site of S is empty, and around it Sn–Sn is 3.46, 3.49 and 3.74 Å, against 3.66 Å in the perfect sheet. A site of S is empty, and around it Sn–Sn is 3.90, 3.93 and 4.08 Å, against 3.66 Å in the perfect sheet. Those two sites are 3.66 Å apart, in one plane of atoms. Of the host's atoms, these have drawn apart: S–Sn from 2.56 to 3.28 Å, S–Sn from 2.56 to 3.49 Å, S–Sn from 2.56 to 3.53 Å, S–Sn from 2.56 to 3.56 Å and S–Sn from 2.56 to 3.87 Å. The sheet bends by 0.4 Å across the cell.", "Bader_charges_e": ["S -0.74", "Ru +0.14"], "one_electron_levels_in_the_gap_eV": {"HSE06": ["0.07: filled, 87% on S, 8% on Sn, 5% on Ru", "0.18: filled, 79% on S, 14% on Sn, 6% on Ru", "0.38: filled, 80% on S, 12% on Ru, 8% on Sn", "0.56: filled, 47% on Ru, 44% on S, 10% on Sn", "0.62: filled, 47% on S, 41% on Ru, 11% on Sn", "0.85: filled, 53% on Ru, 41% on S, 7% on Sn"], "r²SCAN+rVV10 with spin–orbit coupling": ["0.16 (×2): filled", "0.21 (×2): filled", "0.45 (×2): filled", "0.63 (×2): filled", "0.81 (×2): filled", "1.02 (×2): filled"]}, "nearest_atoms": ["S -0.16 -0.64 0.90", "Ru -0.32 1.67 1.05", "Sn 2.35 1.98 0.44", "S -2.53 1.30 1.52", "S -0.55 4.06 1.26", "Sn 0.90 -1.00 -1.29", "Sn -0.62 2.10 -1.37", "Sn -2.63 -0.94 0.35", "Sn -0.68 -4.46 -0.31", "S -2.42 -3.00 -1.24", "S 2.92 -2.13 1.32", "S 4.62 1.12 1.38", "S 1.05 -5.17 1.31", "S 2.97 0.17 -1.56", "S -2.41 -5.29 1.40", "S -4.36 -2.16 1.65", "S 2.99 4.31 1.31", "S -0.63 0.10 -2.79", "S 1.38 3.39 -1.91", "S 1.12 -3.36 -1.78"], "next_states_found": [{"higher_by_eV": {"HSE06": 0.31}, "net_spin_μB": 0, "structure": "One Sn lies 1.46 Å along the normal and 0.47 Å sideways from a site of Sn, with 4 S at 2.34, 2.39, 2.46 and 2.79 Å and 1 Ru at 2.51 Å. From it, that site's other neighbours are 1 S at 3.62 Å. One Ru lies 0.64 Å along the normal and 0.96 Å sideways from a site of Sn, with 3 S at 2.36 and 2.45 (×2) Å and 3 Sn at 2.51, 2.74 and 2.82 Å. A site of S is empty, and around it Sn–Sn is 3.38 Å, against 3.66 Å in the perfect sheet. Those two sites are 2.56 Å apart. Of the host's atoms, these have drawn apart: S–Sn from 2.56 to 3.33 Å. The sheet bends by 0.4 Å across the cell."}, {"higher_by_eV": {"HSE06": 0.63}, "net_spin_μB": 2, "structure": "One Ru lies 1.21 Å sideways from a site of S, with 2 S at 2.38 Å and 3 Sn at 2.56 and 2.90 (×2) Å. Of the host's atoms, these have drawn apart: S–Sn from 2.56 to 3.08 Å (×2). The sheet bends by 0.3 Å across the cell."}]}, {"charge": -1, "method": "HSE06", "net_spin_μB": 1, "structure": "One S lies 1.21 Å from the sheet's middle plane, with 1 Ru at 2.33 Å and 2 Sn at 2.46 and 2.58 Å. One Ru lies 1.43 Å from the sheet's middle plane, in a hollow, with 3 S at 2.29, 2.33 and 2.40 Å and 2 Sn at 2.48 and 2.75 Å. A site of S is empty, and around it Sn–Sn is 3.49 (×2) and 3.74 Å, against 3.66 Å in the perfect sheet. A site of S is empty, and around it Sn–Sn is 3.84 (×2) and 3.90 Å, against 3.66 Å in the perfect sheet. Those two sites are 3.66 Å apart, in one plane of atoms. Of the host's atoms, these have drawn apart: S–Sn from 2.56 to 3.29 Å, S–Sn from 2.56 to 3.51 Å, S–Sn from 2.56 to 3.53 Å, S–Sn from 2.56 to 3.58 Å and S–Sn from 2.56 to 3.81 Å. The sheet bends by 0.5 Å across the cell.", "largest_moments_μB": ["Sn 0.32", "S 0.17", "S 0.16", "S 0.10", "S 0.10"], "Bader_charges_e": ["S -0.76", "Ru +0.14"], "one_electron_levels_in_the_gap_eV": {"HSE06": ["0.08: up, filled, 86% on S, 9% on Sn, 5% on Ru", "0.18: up, filled, 83% on S, 11% on Sn, 6% on Ru", "0.35: up, filled, 83% on S, 9% on Ru, 8% on Sn", "0.56: up, filled, 45% on S, 44% on Ru, 11% on Sn", "0.63: up, filled, 48% on Ru, 42% on S, 10% on Sn", "0.84: up, filled, 49% on Ru, 43% on S, 8% on Sn", "1.36: up, filled, 63% on S, 33% on Sn", "0.09: down, filled, 86% on S, 9% on Sn, 5% on Ru", "0.18: down, filled, 83% on S, 11% on Sn, 6% on Ru", "0.36: down, filled, 83% on S, 9% on Ru, 8% on Sn", "0.58: down, filled, 46% on Ru, 44% on S, 10% on Sn", "0.63: down, filled, 46% on Ru, 43% on S, 11% on Sn", "0.88: down, filled, 52% on Ru, 41% on S, 7% on Sn", "2.36: down, empty, 63% on S, 36% on Sn"], "r²SCAN+rVV10 with spin–orbit coupling": ["0.09 (×3): filled", "0.14 (×3): filled", "0.35: filled", "0.41: filled", "0.52: filled", "0.63: filled", "0.75 (×2): filled", "0.81: filled", "0.99: filled", "1.71: empty"]}, "charge_correction_eV": 0.55, "nearest_atoms": ["S -0.17 -0.65 0.85", "Ru -0.32 1.66 1.02", "Sn 2.35 1.95 0.44", "S -2.54 1.26 1.43", "S -0.55 4.05 1.23", "Sn 0.95 -1.04 -1.30", "Sn -0.60 2.08 -1.41", "Sn -0.64 -4.26 0.08", "Sn -2.65 -0.98 0.20", "S -2.53 -3.02 -1.28", "S 4.64 1.13 1.39", "S 2.95 -2.12 1.38", "S 3.00 0.19 -1.53", "S -4.37 -2.10 1.62", "S 3.00 4.30 1.27", "S -2.55 -5.31 1.58", "S 1.27 -5.30 1.51", "S -0.58 0.07 -2.82", "S 1.38 3.38 -1.94", "S 1.20 -3.38 -1.74"], "next_states_found": [{"higher_by_eV": {"HSE06": 0.06}, "net_spin_μB": 1, "structure": "One Sn lies 1.23 Å along the normal and 0.16 Å sideways from a site of Sn, with 3 S at 2.41 (×2) and 2.47 Å and 1 Ru at 2.52 Å. From it, that site's other neighbours are 2 S at 3.14 and 3.26 Å. One Ru lies 0.30 Å inwards and 1.22 Å sideways from a site of S, with 2 S at 2.34 and 2.39 Å and 3 Sn at 2.52, 2.80 and 2.82 Å. Those two sites are 2.56 Å apart. Of the host's atoms, these have drawn apart: S–Sn from 2.56 to 3.12 Å. The sheet bends by 0.3 Å across the cell."}]}, {"charge": -2, "method": "HSE06", "net_spin_μB": 0, "structure": "One Sn lies 1.13 Å along the normal and 0.11 Å sideways from a site of Sn, with 3 S at 2.43, 2.45 and 2.47 Å and 1 Ru at 2.47 Å. From it, that site's other neighbours are 2 S at 3.31 and 3.51 Å. One Sn lies 0.71 Å along the normal and 0.68 Å sideways from a site of Sn, with 3 S at 2.58, 2.61 and 2.69 Å and 1 Ru at 2.75 Å. From it, that site's other neighbours are 2 S at 2.99 and 3.61 Å. One S lies 1.11 Å from the sheet's middle plane, with 1 Ru at 2.32 Å and 2 Sn at 2.46 and 2.61 Å. One Ru lies 1.31 Å along the normal and 0.56 Å sideways from a site of Sn, with 3 S at 2.29, 2.32 and 2.40 Å and 2 Sn at 2.47 and 2.75 Å. A site of S is empty. A site of S is empty, and around it Sn–Sn is 3.72, 3.83 and 3.89 Å, against 3.66 Å in the perfect sheet. Of the host's atoms, these have drawn apart: S–Sn from 2.56 to 3.52 Å and S–Sn from 2.56 to 3.77 Å. The sheet bends by 0.5 Å across the cell.", "Bader_charges_e": ["Sn +1.38", "Sn +1.15", "S -0.76", "Ru +0.13"], "one_electron_levels_in_the_gap_eV": {"HSE06": ["0.06: filled, 88% on S, 8% on Sn", "0.14: filled, 90% on S, 9% on Sn", "0.21: filled, 86% on S, 9% on Sn, 6% on Ru", "0.34: filled, 84% on S, 8% on Ru, 8% on Sn", "0.59: filled, 45% on S, 43% on Ru, 12% on Sn", "0.65: filled, 50% on Ru, 40% on S, 10% on Sn", "0.85: filled, 47% on S, 42% on Ru, 11% on Sn", "1.20: filled, 62% on S, 28% on Sn, 10% on Ru"], "r²SCAN+rVV10 with spin–orbit coupling": ["0.14 (×4): filled", "0.25 (×4): filled", "0.54 (×2): filled", "0.77 (×2): filled", "1.00 (×2): filled", "1.13 (×2): filled", "1.28 (×2): filled"]}, "charge_correction_eV": 2.3, "nearest_atoms": ["Sn -0.88 1.38 -1.46", "Sn 2.05 1.26 0.43", "S -0.46 -1.30 0.83", "Ru -0.63 1.01 0.97", "Sn -0.90 -4.77 0.48", "S -0.85 3.39 1.17", "S -2.84 0.57 1.34", "S 4.35 0.46 1.39", "S 1.08 2.71 -2.00", "S -0.84 -0.64 -2.84", "Sn 0.68 -1.77 -1.30", "S 2.71 -0.48 -1.51", "S -2.98 2.61 -1.91", "S 2.70 3.62 1.23", "Sn -2.95 -1.68 0.11", "S 4.67 2.59 -1.69", "S -2.89 -3.72 -1.30", "Sn 6.22 1.51 -0.13", "S 2.67 -2.79 1.42", "Sn -2.70 4.56 -0.16", "Sn 0.89 4.57 -0.28", "Sn 4.54 4.57 -0.26", "Sn 4.42 -1.72 0.08", "Sn -4.62 1.49 -0.19", "S -4.68 -2.74 1.60", "S -2.99 -6.04 1.73", "S 1.16 -6.07 1.68", "S 0.98 -4.08 -1.73"], "next_states_found": [{"higher_by_eV": {"HSE06": 0.19}, "net_spin_μB": 0, "structure": "One Sn lies 1.26 Å along the normal and 0.20 Å sideways from a site of Sn, with 3 S at 2.43 (×2) and 2.51 Å and 1 Ru at 2.45 Å. From it, that site's other neighbours are 2 S at 3.27 Å. One Ru lies 0.37 Å inwards and 1.28 Å sideways from a site of S, with 2 S at 2.35 Å and 3 Sn at 2.45 and 2.78 (×2) Å. Those two sites are 2.56 Å apart. Of the host's atoms, these have drawn apart: S–Sn from 2.56 to 3.18 Å (×2). The sheet bends by 0.3 Å across the cell."}]}], "lowest_neutral_shapes_of_the_search": [{"method": "r²SCAN+rVV10, roughly, in the small cell", "above_the_lowest_eV": 0.0, "net_spin_μB": 0, "structure": "One S lies 1.37 Å from the sheet's middle plane, with 1 Ru at 2.34 Å and 2 Sn at 2.48 and 2.60 Å. One Ru lies 0.02 Å beyond the sheet's outer plane of atoms, in a hollow, with 3 S at 2.29, 2.34 and 2.39 Å and 2 Sn at 2.49 and 2.76 Å. A site of S is empty, and around it Sn–Sn is 3.49 (×2) and 3.69 Å, against 3.66 Å in the perfect sheet. A site of S is empty, and around it Sn–Sn is 3.89, 3.91 and 4.02 Å, against 3.66 Å in the perfect sheet. Those two sites are 3.65 Å apart, in one plane of atoms. Of the host's atoms, these have drawn apart: S–Sn from 2.57 to 3.32 Å (×2), S–Sn from 2.57 to 3.56 Å (×2) and S–Sn from 2.57 to 3.85 Å. The sheet bends by 0.3 Å across the cell."}, {"method": "r²SCAN+rVV10, roughly, in the small cell", "above_the_lowest_eV": 0.02, "net_spin_μB": 0, "structure": "One Sn lies 1.19 Å along the normal and 0.13 Å sideways from a site of Sn, with 3 S at 2.44 (×2) and 2.47 Å and 1 Ru at 2.48 Å. From it, that site's other neighbours are 2 S at 3.33 and 3.55 Å. One S lies 1.22 Å from the sheet's middle plane, with 1 Ru at 2.32 Å and 2 Sn at 2.46 and 2.64 Å. One Ru lies 1.26 Å along the normal and 0.59 Å sideways from a site of Sn, with 3 S at 2.28, 2.32 and 2.38 Å and 2 Sn at 2.48 and 2.95 Å. A site of S is empty, and around it Sn–Sn is 3.80 Å, against 3.66 Å in the perfect sheet. A site of S is empty, and around it Sn–Sn is 3.95 (×2) and 3.98 Å, against 3.66 Å in the perfect sheet. Of the host's atoms, these have drawn apart: S–Sn from 2.57 to 3.41 Å and S–Sn from 2.57 to 3.91 Å. The sheet bends by 0.3 Å across the cell."}, {"method": "r²SCAN+rVV10, roughly, in the small cell", "above_the_lowest_eV": 0.39, "net_spin_μB": 0, "structure": "One Sn lies 1.45 Å along the normal and 0.48 Å sideways from a site of Sn, with 4 S at 2.35, 2.39, 2.48 and 2.88 Å and 1 Ru at 2.51 Å. From it, that site's other neighbours are 1 S at 3.64 Å. One Ru lies 0.68 Å along the normal and 0.93 Å sideways from a site of Sn, with 3 S at 2.35, 2.44 and 2.48 Å and 3 Sn at 2.51, 2.77 and 2.82 Å. A site of S is empty, and around it Sn–Sn is 3.36 Å, against 3.66 Å in the perfect sheet. Those two sites are 2.58 Å apart. Of the host's atoms, these have drawn apart: S–Sn from 2.57 to 3.19 Å. The sheet bends by 0.2 Å across the cell."}, {"method": "r²SCAN+rVV10, roughly, in the small cell", "above_the_lowest_eV": 1.05, "net_spin_μB": 2, "structure": "One Ru lies 0.09 Å outwards and 0.98 Å sideways from a site of S, with 2 S at 2.55 and 2.58 Å and 3 Sn at 2.63 (×2) and 2.97 Å. The sheet bends by 0.2 Å across the cell."}], "the_same_neutral_atoms_as_another_defect": {"lower_by_eV": {"HSE06": 0.98, "r²SCAN+rVV10": 1.04}, "method": "HSE06", "net_spin_μB": 0, "structure": "One Ru lies 2.38 Å inwards and 0.23 Å sideways from a site of S, with 3 S at 2.29 (×2) and 2.63 Å and 3 Sn at 2.48 and 2.58 (×2) Å. Of the host's atoms, these have drawn apart: S–Sn from 2.56 to 3.20 Å (×2)."}, "run_times": ["r²SCAN+rVV10 single point in our DFT code (36 atoms): 12 s on 4 vCPUs (AMD EPYC).", "r²SCAN+rVV10 rough relaxations of the search, up to eight in turn, in our DFT code, 15 runs (36 atoms): 214 to 1,889 s each on 4 vCPUs (AMD EPYC 9755).", "relaxations with a learned potential, and not DFT (36 atoms): 5 s on one shared H100.", "r²SCAN+rVV10 single point in our DFT code, 7 runs (108 atoms): 27 to 185 s each on 16 vCPUs (AMD EPYC, AMD EPYC 9755).", "r²SCAN+rVV10 relaxation in our DFT code, 16 runs (108 atoms): 134 to 574 s each on 16 vCPUs (AMD EPYC 9755, Intel Xeon 6975P-C).", "HSE06 single point in our DFT code (108 atoms): 14 s on one H100.", "HSE06 relaxation in our DFT code, 22 runs (108 atoms): 13 to 42 s each on one H100.", "r²SCAN+rVV10 search for a lower electronic state in our DFT code, 8 runs (108 atoms): 352 to 535 s each on 16 vCPUs (AMD EPYC 9755).", "HSE06 search for a lower electronic state in our DFT code, 8 runs (108 atoms): 28 to 52 s each on one H100.", "screened hybrid single point in our DFT code (108 atoms): 26 s on one H200.", "screened hybrid single point with a search for a lower electronic state in our DFT code, 5 runs (108 atoms): 42 to 110 s each on one H100.", "rev-vdW-DF2 single point in our DFT code (108 atoms): 23 s on 16 vCPUs (AMD EPYC).", "rev-vdW-DF2 relaxation with a search for a lower electronic state in our DFT code, 5 runs (108 atoms): 162 to 411 s each on 16 vCPUs (AMD EPYC 9755).", "r²SCAN+rVV10 spin–orbit single point in our DFT code (108 atoms): 13 s on one H200.", "r²SCAN+rVV10 spin–orbit single point with a search for a lower electronic state in our DFT code, 5 runs (108 atoms): 17 to 32 s each on one H100."]}